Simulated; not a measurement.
{"formula": "SrSi23", "space_group": "Pm-3n", "property": "Bader charges", "method": {"name": "r²SCAN, with Bader's analysis of the density", "program": "our DFT code", "known_error": "In our tests on over 100 crystals, our DFT code's and VASP's mean charges of an element differed by 0.01 e in the median, and by about 0.3 e at most, in perchlorates, where our DFT code's match a calculation with all the electrons."}, "notes": ["Sites are numbered by element in the order of the structure's list, and are given only where an element's atoms differ by 0.05 e or more.", "A Bader charge is not an oxidation state: in a salt it's usually smaller, and in an alloy it also counts how the atoms share the space.", "Our own script averages the atoms' charges, and gives any maximum of the density on a bond between two like atoms of a non-metal or metalloid to those atoms.", "Electrons between the atoms, as in an electride, count as an atom's unless the density has a maximum there."], "values": {"mean_charges_e": {"Sr": 1.4, "Si": -0.06}, "charges_of_unlike_sites_e": {"Si1": 0.1, "Si2": -0.11, "Si3": -0.07}, "mean_basin_volumes_Å3": {"Sr": 17.3, "Si": 21.8}}, "structure": {"cell": {"a": 10.208}, "sites": [["Sr", "2a", 0, 0, 0], ["Si", "6c", 0.25, 0, 0.5], ["Si", "16i", 0.1844, 0.1844, 0.1844], ["Si", "24k", 0, 0.3092, 0.1166]], "relaxed_in": "r²SCAN", "starting_structure": "a calculated one from the Alexandria database"}, "ground_state": {"method": "r²SCAN", "program": "our DFT code", "energy_above_hull_meV_per_atom": 108, "magnetic_order": "none"}, "notes_on_the_results": {"notes": ["The basins leave out 3% of the cell, where the density is under 0.001 electrons per bohr³.", "The remaining notes are on the crystal's structure and ground state.", "The ground state's Fermi level lies about 0.3 eV above a gap of about 1.4 eV, with 4 electrons between them for every 48 atoms."]}, "run_times": {"this_property": ["Our DFT code, r²SCAN single point with Bader charges (48 atoms, 5×5×5 k-mesh): 20 s on 16 vCPUs (Intel Xeon)."]}}